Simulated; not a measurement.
{"formula": "Sr2RuO4", "space_group": "I4/mmm", "property": "relaxed structure and ground state", "method": {"name": "r²SCAN+D4", "program": "dft", "in_general": "The crystal is relaxed with density functional theory in a plane-wave PAW code, using r²SCAN+D4, with spin. That is r²SCAN, a meta-GGA functional, with the D4 correction for dispersion forces. DFT starts from a learned potential's guess (PET-MAD or PET-OMat) where that lies near the starting structure, and from the starting structure too where the guess goes far. A few collinear magnetic orders are tried wherever a moment survives, and the relaxation keeps the starting symmetry unless such an order lowers it. All this is at 0 K, for perfectly ordered crystals, without zero-point energy, spin–orbit coupling or a Hubbard U. D4 adds an attraction between pairs of atoms, whose strength goes by their elements, their numbers of neighbours and their estimated charges, and a term for triples. For many elements the pairs' strength can change abruptly with the number of neighbours, which put steps of up to 40 meV per atom in the energies of their measured crystals as we scaled the cells. Such steps turned up with Be, Na, Mg, K, Ca, Cr, Mn, Fe, Co, Ni, Rb, Sr, Tc, Ru, Pd, In, Sn, Cs, Ba, Eu, Re, Os, Tl and Pb, though seldom with some of them. Smaller ones, of up to about 7 meV per atom, also turned up with some of the other elements, most often Mo and W.", "caveats": ["The ground state's runs didn't search the filling of the open d or f shell, so a state of lower energy, perhaps with a gap, may have been missed."]}, "notes": ["The Ru ions lie on a symmetry axis with their d level partly filled, and no run started from a Jahn–Teller distortion that alternates from ion to ion. So r²SCAN+D4 could have missed a gap that needs such a distortion, or an order of the orbitals or charges.", "The dispersion term of r²SCAN+D4 can change abruptly with an atom's number of neighbours. As we scaled measured crystals' cells, this put steps of up to 14 meV per atom in the energies of some with Sr, and of up to 19 meV per atom in the energies of some with Ru. We didn't check this crystal or its elements' references for such a step. One could make its cell and energy wrong."], "values": {"volume_Å3_per_atom": 13.63, "density_g_per_cm3": 5.92, "formation_energy_eV_per_atom": -2.391, "band_gap_eV": 0.0, "magnetic_order": "ferromagnetic", "net_spin_moment_μB_per_formula_unit": 2.0, "largest_atomic_spin_moment_μB": 1.09}, "structure": {"cell": {"a": 3.883, "c": 12.661}, "sites": [["Sr", "4e", 0, 0, 0.3537], ["Ru", "2a", 0, 0, 0], ["O", "4c", 0, 0.5, 0], ["O", "4e", 0, 0, 0.162]], "relaxed_in": "r²SCAN+D4", "starting_structure": "a measured one from the Crystallography Open Database", "before_relaxation": {"space_group": "I4/mmm", "cell": {"a": 3.871, "c": 12.702}, "sites": [["Sr", "4e", 0, 0, 0.3538], ["Ru", "2a", 0, 0, 0], ["O", "4c", 0, 0.5, 0], ["O", "4e", 0, 0, 0.163]]}}, "measured": ["Measured at an unlisted temperature: a = 3.871 Å and c = 12.702 Å (Miwa et al., Journal of the European Ceramic Society, 2007; COD 1542588). The relaxed volume is 0.3% larger. In the measured cell, the relaxed fractional coordinates put every atom within 0.02 Å of its measured place."], "notes_on_the_results": {"notes": ["Relaxed Sr₂RuO₄: space group I4/mmm, 7 atoms in the primitive cell, 13.63 Å³ per atom, 5.92 g/cm³", "Neighbours: Sr has 9 O (1 at 2.43, 4 at 2.68 and 4 at 2.75 Å). Ru has 6 O (4 at 1.94 and 2 at 2.05 Å) [RuO₆ octahedron]. O1 has 2 Ru at 1.94 Å (180° apart) and 4 Sr at 2.68 Å. O2 has 1 Ru at 2.05 Å and 5 Sr (1 at 2.43 and 4 at 2.75 Å). The shortest Sr–Ru distance is 3.31 Å, Sr–Sr 3.70 Å and Ru–Ru 3.88 Å.", "Formation energy: −2.391 eV per atom, from fcc Sr (space group Fm-3m, ferromagnetic in r²SCAN+D4, unlike the real metal; the moments lower it by about 8 meV per atom), hcp Ru (space group P6_3/mmc) and O₂ molecules.", "Magnetism: undecided, since the lowest states are too close to rank with confidence. One has opposed spins and no net moment, and the results here are for another, which is ferromagnetic, with a net moment of 2.00 μB per formula unit (μ₀M = 0.244 T). The pairs that O bridges at over 140° are Ru–O–Ru at 3.88 Å (180°). The moments within atomic spheres, whose radii are about 0.4 of each atom's shortest bond and so grow with it, are Ru 1.09, O1 0.20, O2 0.04 μB.", "This is the lowest state found from six collinear starts. On the structure relaxed from parallel spins, rougher runs with fewer k-points give the states these energies in meV per Ru, by the share of Ru–Ru pairs that are opposed: parallel, 0; none at 3.88 Å and all at 6.90 Å, +2.9; 1/4 at 3.88 Å and 1/4 at 6.90 Å, +9.7; half at 3.88 Å and half at 6.90 Å, +51; all at 3.88 Å and half at 6.90 Å (0.7 μB on Ru), +142. With the full k-points, and relaxed only where that promised a gain, the best other state lies 2.2 meV per Ru higher. The list leaves out the state without moments, which lies at +200.", "Band gap (r²SCAN+D4): none, so it is a metal. Its electrons could fill whole bands, but these overlap the next by at least 1.73 eV. The density of states at the Fermi level, averaged over about 0.1 eV, is 0.22 per eV per atom. Its spin polarisation is 99%, in favour of the minority spin. It is a half-metal: the majority spin has a gap of 0.30 eV, with the Fermi level 0.17 eV above the gap's lower edge."]}, "run_times": {"this_calculation": ["r²SCAN+D4 single point, 9 runs: from 6 s (7 atoms, 243 k-points, light settings) to 53 s (7 atoms, 972 k-points, spin-polarised) on 4 vCPUs (Intel Xeon), summing to 3.5 min.", "r²SCAN+D4 single point, 6 runs (spin-polarised): from 6 s (14 atoms, 144 k-points, light settings) to 1.8 min (28 atoms, 400 k-points) on 16 vCPUs (AMD EPYC), summing to 4.1 min.", "r²SCAN+D4 relaxation, 5 runs (spin-polarised): from 14 s (7 atoms, 400 k-points, 6 steps) to 3.3 min (28 atoms, 120 k-points, 6 steps) on 16 vCPUs, summing to 6.8 min.", "r²SCAN+D4 single point with band energies, 2 runs (7 atoms, 1,600 k-points, spin-polarised): 16 s (bands at 7 k-points) and 23 s (bands at 210 k-points) on 16 vCPUs (AMD EPYC).", "Together these used 3.3 vCPU-hours."]}}